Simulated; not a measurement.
{"formula": "Rb2ZnH4", "space_group": "Pnma", "property": "point defect", "of": {"defect": "Ba on Rb's site", "site": ["Rb", "4c", 0.0172, 0.25, 0.185]}, "method": {"name": "r²SCAN supercell at one k-point, searched from several starting structures in PBEsol, corrected for its size, and set against HSE06's band edges", "program": "VASP 6.6.1, with our DFT code for the band edges and the permittivity, and pydefect 0.10.1 for the correction"}, "notes": ["Charges from +1 to −1 were calculated, in a supercell of 56 atoms whose images lie 10.1 Å apart. There, at one mean-value k-point, away from Γ, VASP relaxed twelve defect structures with PBEsol, and then, with r²SCAN, the best at each charge that the defect held. A relaxation stops, often at its first step in the second functional, once it is predicted to gain under 4 meV more in the first or 8 meV in the second, and that gain is counted. One that runs out of steps may have up to 50 meV left. The size correction (after Kumagai and Oba) uses a static permittivity of 6.5 to 7.2 by axis. Of two sites it is on the one that is lowest at a charge of +1, by 0.05 eV in PBEsol. Its other charges were started only there, and on another site its levels may differ.", "The remaining notes are on the crystal's structure and ground state.", "The gap in r²SCAN is typically 20 to 30% too narrow, by our tests."], "caution": "Some of these results are doubtful; see the notes after them.", "values": {"host_band_gap_eV": 5.19, "stable_charges": [1, 0], "further_charges_may_be_stable": true, "transition_levels": [{"charges": "+1/0", "above_valence_band_eV": null, "below_conduction_band_eV": null}], "formation_energy_with_fermi_level_at_valence_band_top_eV": {"+1": -1.99, "0": null}, "formation_energy_with_fermi_level_in_mid_gap_eV": 0.6, "growth_for_these_energies": {"chemical_potentials_from_elements_at_0_K_eV": {"Ba": -1.87, "Rb": 0.0}, "in_equilibrium_with": ["elemental Rb", "solid BaZn₁₃ from the Materials Project", "solid RbZn₁₃ from the Materials Project"]}, "unpaired_electrons": {"+1": 0, "0": 1}}, "structure": {"cell": {"a": 8.142, "b": 5.997, "c": 10.55}, "sites": [["Rb", "4c", 0.0172, 0.25, 0.185], ["Rb", "4c", 0.3407, 0.25, 0.9045], ["Zn", "4c", 0.2578, 0.25, 0.5825], ["H", "4c", 0.1949, 0.25, 0.4337], ["H", "4c", 0.459, 0.25, 0.5937], ["H", "8d", 0.1835, 0.0261, 0.652]], "relaxed_in": "r²SCAN", "starting_structure": "a calculated one from the Materials Project"}, "ground_state": {"method": "r²SCAN", "program": "our DFT code", "energy_above_hull_meV_per_atom": 0, "magnetic_order": "none"}, "notes_on_the_results": {"notes": ["Aligned by the mean electrostatic potential, HSE06's valence-band top lies 0.47 eV below r²SCAN's, and its conduction-band bottom 0.14 eV above r²SCAN's, whose gap is 4.58 eV with the supercell's settings. Unless it is said below, a deep level stays put while those edges move, so its depth changes by that edge's shift.", "It isn't known whether the defect can turn negative.", "At a charge of +1, it has 9 H at 2.73 to 2.88 Å and 1 Zn at 3.44 Å, where Rb had 9 H at 2.89 to 3.16 Å and 1 Zn at 3.52 Å. At a charge of 0 the defect has the localised electron. 42% of its orbital is on one Ba, with 12% on one Rb nearby. The Ba's 9 bonds to H, of 2.73 to 2.88 Å, change by between −0.05 and +0.15 Å.", "By these energies the crystal can't form from H₂ at 1000 K and 1 bar (−0.71 eV for H), so the growth that needs the least of that gas is taken, whether or not it is the best.", "The following capture's numbers are only for information, and aren't settled, since the energy of one of its two charges isn't. At a charge of 0 the defect can capture a hole from the valence-band top, which frees 4.07 eV. The atoms then move, by 2.1 amu^½ Å in mass-weighted distance, and give 0.47 eV to phonons, so the emission peaks at 3.60 eV. Of that relaxation, 0.33 eV is the correction for the cell's size, mostly for the ions' polarisation beyond it. The motion and its forces are only those within the cell. By the forces that set off that motion, the phonons' mean energy is 86 meV, and so the Huang–Rhys factor is 5.4. That makes the band 0.47 eV wide at half its height in the cold, and 0.49 eV at 300 K. The two states' parabolas cross 6.9 eV up, which is the classical barrier to capture without light. Any error in HSE06's gap passes into these energies.", "At a charge of −1 at least one starting structure didn't settle, or rearranged the whole cell, and is left out. At a charge of −1 the extra electrons spread widely from each of the search's usual starting structures that settled in PBEsol, whose conduction band lies too low. So four distorted starting structures were relaxed again at a k-point where that band lies 0.38 eV higher. The lowest structure that kept those electrons localised is the best at that charge back at the usual k-point, but its distortion reaches too far for this cell. A DX centre isn't ruled out.", "At a charge of 0 the electron is loosely trapped. In our tests such ones came out up to 1.1 eV deeper than in HSE06, so that charge's energy and levels aren't settled.", "These numbers aren't settled, and are only for information. With the Fermi level at the valence-band top, the formation energy came out at 2.08 eV at a charge of 0. A localised carrier's energy is from an orbital of the distorted cell without it, and moves with its band edge from r²SCAN to HSE06. Counted from the valence-band top, the runs put the level (+1/0) at 4.07 eV.", "With the Fermi level less than 1.99 eV above the valence-band top its energy is below zero, so it would form until it had pushed the Fermi level back.", "Only the nearest neighbours are listed, so longer bonds may be left out. HSE06 often makes so wide a gap too narrow, by a few tenths of an eV or, in the widest, by over 2 eV, so levels may lie further from one edge or both than is given, and one just inside the true gap may be missed. The edges' error also passes into the formation energies of charged states, and of those with a shallow or localised carrier."], "on_the_method": {"known_error": "Twenty donors' levels were 0.15 eV from measured ones on average, but the seven deeper than 0.1 eV were 0.4 off and the worst 1.4; formation energies were 0.5 eV off for Schottky and Frenkel pairs, nearly all in halides, and a like calculation of neutral oxygen vacancies was 0.8 eV off."}}, "run_times": {"this_property": ["Our DFT code, r²SCAN single point (28 atoms, 24 k-points): 13 s on 4 vCPUs (AMD EPYC).", "Our DFT code, HSE06 single point with band energies (28 atoms, 18 k-points, bands at 4 k-points): 2.6 min on 16 vCPUs (AMD EPYC).", "Our DFT code, r²SCAN single point with band energies (28 atoms, 54 k-points, bands at 4 k-points): 7 s on 16 vCPUs (AMD EPYC).", "Our DFT code, r²SCAN DFPT Γ-point phonons, permittivity and Born charges with their ground state (28 atoms, 24 k-points, further k-points of its own for the field's response): 58 s on 16 vCPUs (AMD EPYC).", "pydefect, finite-size charge corrections, 16 runs: 2 s each on 4 vCPUs, summing to 32 s.", "Its runs, timed or not, include those on the perfect crystal, and any on an element, but not those behind its hull of competing phases."]}}